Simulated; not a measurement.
{"formula": "Cu2Ga2TeS3", "space_group": "C2", "property": "point defect", "of": {"defect": "Mg on Cu's site"}, "method": {"name": "HSE06 supercell at one k-point, with the atoms held where r²SCAN left them after a search in PBEsol, and corrected for its size", "program": "VASP 6.6.1, with our DFT code for the band gap and the permittivities, and pydefect 0.10.1 for the correction"}, "notes": ["Charges from +1 to −1 were calculated, in a supercell of 48 atoms whose images lie 10.3 Å apart. There, at one mean-value k-point, away from Γ, VASP relaxed eleven defect structures with PBEsol, and then, with r²SCAN, the best at each charge that the defect held. A relaxation stops, often at its first step in the second functional, once it is predicted to gain under 4 meV more in the first or 8 meV in the second, and that gain is counted. One that runs out of steps may have up to 50 meV left. The size correction (after Kumagai and Oba) uses a static permittivity of 10.7 to 11.6 by axis.", "This Mg has its usual valence at a charge of +1, so at −1 the last electrons may be trapped on the host's atoms beside it, or lie in its own 3s shell. Only the nearest neighbours are listed, so longer bonds may be left out.", "The remaining notes are on the crystal's structure and ground state.", "r²SCAN puts Cu's and Ag's filled d levels too high, so such a compound's gap is typically 0.6 to 1.1 eV too narrow, and can close."], "caution": "Some of these results are doubtful; see the notes after them.", "values": {"host_band_gap_eV": 1.77, "stable_charges": [1, -1], "further_charges_may_be_stable": true, "transition_levels": [{"charges": "+1/-1", "above_valence_band_eV": 1.66, "below_conduction_band_eV": 0.11}]}, "structure": {"cell": {"a": 12.141, "b": 5.484, "c": 5.513, "beta": 116.31}, "sites": [["Cu", "4c", 0.1382, 0, 0.8629], ["Ga", "4c", 0.1301, 0.5417, 0.3961], ["Te", "2a", 0, 0.2593, 0], ["S", "2b", 0, 0.78, 0.5], ["S", "4c", 0.25, 0.2769, 0.746]], "relaxed_in": "r²SCAN", "starting_structure": "a calculated one from the Open Quantum Materials Database"}, "ground_state": {"method": "r²SCAN", "program": "our DFT code", "energy_above_hull_meV_per_atom": 42, "magnetic_order": "none"}, "notes_on_the_results": {"notes": ["VASP then ran HSE06 on three of the defect's structures and on the perfect cell, with the atoms held. Those are the states that were stable in r²SCAN or might become so, and the hybrid hasn't tested any other charge. The valence-band top is the perfect cell's highest level, moved by r²SCAN's step from its k-point to the true top, and the gap of 1.8 eV is HSE06's by our DFT code. These values leave out spin–orbit coupling, which narrows the ground state's gap by 0.02 eV.", "As the Fermi level rises through the gap, the defect's charge goes from +1 to −1. (+1/−1) lies 1.66 eV above the valence-band top and 0.11 eV below the conduction-band bottom. It takes more than one electron at once, but there the charge 0 lies 0.09 eV higher by a hydrogen-like estimate, so near that a negative U isn't shown.", "Counting from the valence-band top, the study from r²SCAN's energies, in the same gap, has (+1/−1) at 1.69 eV.", "At a charge of +1, it has 3 S at 2.43 Å and 1 Te at 2.69 Å, where Cu had 3 S at 2.31 Å and 1 Te at 2.56 Å. At a charge of −1, it has 3 S at 2.45 to 2.52 Å, 1 Ga at 2.64 Å and 1 Te at 2.84 Å, where Cu had 3 S at 2.31 Å and 1 Te at 2.56 Å, and lies 0.4 Å off the site, and one Ga atom has moved 0.7 Å towards the defect's site.", "The level (+1/−1) lies so near the conduction-band bottom that the charge −1 may not be stable."], "on_the_method": {"known_error": "Twenty donors' levels were 0.13 eV from measured ones on average, but the eight deeper than 0.1 eV were 0.3 off and the worst 1.2."}}, "run_times": {"this_property": ["Our DFT code, r²SCAN single point (8 atoms, 60 k-points): 8 s on 4 vCPUs (AMD EPYC).", "Our DFT code, HSE06 single point with band energies (8 atoms, 5×5×5 k-mesh, bands at 3 k-points): 2.5 min on 16 vCPUs (AMD EPYC).", "Our DFT code, r²SCAN single point with band energies (8 atoms, 128 k-points, bands at 4 k-points): 13 s on 4 vCPUs (AMD EPYC).", "Our DFT code, r²SCAN DFPT Γ-point phonons, permittivity and Born charges with their ground state (8 atoms, 128 k-points, 432-point k-mesh for the density and further k-points of its own for the field's response): 2.4 min on 16 vCPUs (AMD EPYC).", "pydefect, finite-size charge corrections, 16 runs: 2 to 3 s each on 4 vCPUs (AMD EPYC), summing to 34 s.", "Its runs, timed or not, include those on the perfect crystal, and the semilocal search for the defect's structures."]}}